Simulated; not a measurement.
{"formula": "Cs3Sr2F7", "space_group": "I4/mmm", "property": "Bader charges", "method": {"name": "r²SCAN, with Bader's analysis of the density", "program": "our DFT code", "known_error": "In our tests on over 100 crystals, our DFT code's and VASP's mean charges of an element differed by 0.01 e in the median, and by about 0.3 e at most, in perchlorates, where our DFT code's match a calculation with all the electrons."}, "notes": ["A Bader charge is not an oxidation state: in a salt it's usually smaller, and in an alloy it also counts how the atoms share the space.", "Our own script averages the atoms' charges, and gives any maximum of the density on a bond between two like atoms of a non-metal or metalloid to those atoms.", "The remaining notes are on the crystal's structure and ground state.", "The gap of a halide in r²SCAN is typically 25 to 35% too narrow, by our tests."], "values": {"mean_charges_e": {"Cs": 0.91, "Sr": 1.69, "F": -0.87}, "mean_basin_volumes_Å3": {"Cs": 37.2, "Sr": 16.3, "F": 18.2}}, "structure": {"cell": {"a": 4.751, "c": 24.389}, "sites": [["Cs", "2a", 0, 0, 0], ["Cs", "4e", 0, 0, 0.1869], ["Sr", "4e", 0, 0, 0.4018], ["F", "2b", 0, 0, 0.5], ["F", "4e", 0, 0, 0.3039], ["F", "8g", 0, 0.5, 0.0964]], "relaxed_in": "r²SCAN", "starting_structure": "a calculated one, made by putting other elements into a structure from the Materials Project or the Crystallography Open Database and relaxing it with the learned potential PET-OMat"}, "ground_state": {"method": "r²SCAN", "program": "our DFT code", "energy_above_hull_meV_per_atom": 18, "magnetic_order": "none"}, "run_times": {"this_property": ["Our DFT code, r²SCAN single point with Bader charges (12 atoms, 128 k-points): 19 s on 4 vCPUs (Intel Xeon)."]}}